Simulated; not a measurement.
{"formula": "Li3NiCoMnO6", "space_group": "C2", "property": "the electronic and static permittivities, Born charges and optical vibrations at Γ", "method": {"name": "the dielectric response, starting from the crystal as relaxed in PBEsol", "program": "our DFT code", "run_in": "PBEsol", "as_run": ["Our DFT code calculated the response to a field and the vibrations at Γ by perturbation theory in PBEsol, for the relaxed crystal, in its magnetic order and averaged over that order's domains."], "by_quantity": ["birefringence: PBEsol, of the electrons alone, at long wavelengths; in size", "refractive index: PBEsol, of the electrons alone, at long wavelengths"], "in_general": "Perturbation theory gives the electronic permittivity and, except in most magnets, the Born charges. Where it can't take the ground state's functional, another stands in. Harmonic vibrations give the ions' part. Against measurements, r²SCAN's electronic permittivity was typically 5% off (HSE06's 2%), at worst 31% high or 66% low, and the top frequency 3%. Across 120 crystals, r²SCAN's static permittivity was typically 4% off below 20, and 21% above. Our DFT code gives the electrons' response and force constants. A repeat uses VASP. Our own scripts take slopes where runs give only forces or Berry phases, impose symmetry and sum rules, find the modes, and apply Gonze and Lee's formulas.", "caveats": ["In our tests r²SCAN's ε∞ was 7% above measurement in GaAs, but 29% in Cu₂O, whose band edge has d states.", "The real crystal has Ni, Co and Mn mixed on one site. This is an ordered model of it."]}, "notes": ["Our DFT code calculated the response to a field and the vibrations at Γ by perturbation theory in PBEsol, for the relaxed crystal, in its magnetic order and averaged over that order's domains."], "caution": "Some of these results are doubtful; see the notes after them.", "structure": {"cell": {"a": 4.917, "b": 8.546, "c": 4.975, "beta": 109.34}, "sites": [["Li", "2a", 0, 0, 0], ["Li", "2a", 0, 0.3295, 0], ["Li", "2a", 0, 0.6709, 0], ["Ni", "2b", 0, 0.1651, 0.5], ["Co", "2b", 0, 0.8328, 0.5], ["Mn", "2b", 0, 0.4999, 0.5], ["O", "4c", 0.2247, 0.6659, 0.7259], ["O", "4c", 0.2494, 0.4903, 0.2766], ["O", "4c", 0.2478, 0.3417, 0.7216]], "relaxed_in": "PBEsol", "starting_structure": "a calculated one from the Materials Project"}, "values": {"electronic_permittivity": 8.81, "static_permittivity": 19.7, "refractive_index": 2.968, "birefringence": 1.097, "lowest_optical_vibration_at_Γ_in_cm⁻¹": 182, "highest_vibration_at_Γ_without_the_longitudinal_shift_in_cm⁻¹": 578, "highest_vibration_at_Γ_with_the_longitudinal_shift_in_cm⁻¹": 622}, "notes_on_the_results": {"notes": ["Electronic permittivity ε∞, with the ions held: 10.81 along b, and from 4.80 to 10.81 in the plane of a and c, with a mean of 8.81. Well below the gap and above the vibrations, the mean gives a refractive index of 2.968, and the birefringence is 1.097. In PBEsol, whose gaps are usually too narrow, the least direct gap is only 0.81 eV, so the index and the figures that follow from it may be too large. In our tests r²SCAN's ε∞ was 7% above measurement in GaAs, but 29% in Cu₂O, whose band edge has d states.", "Born charges in e, as means over directions, with their range over an element's sites: Li +1.32 to +1.34, Ni +1.54, Co +1.67, Mn +4.43, O −1.96 to −1.91.", "Static permittivity, with the ions free and the cell held: 22.6 along b, and from 13.3 to 23.3 in the plane of a and c, with a mean of 19.7. Of the 10.9 that the ions add to the mean, 1.66 comes from the vibration at 228 cm⁻¹ (kinetic energy 91% Li), 1.65 from that at 216 cm⁻¹ (88% Li) and 0.98 from that at 421 cm⁻¹ (51% Li and 38% O). The lowest vibration that adds 0.1 or more is at 182 cm⁻¹ (65% Ni, 13% O and 11% Mn), and adds 0.35. The polar vibrations' mean frequency, weighted by what each adds and taken over inverse squares, is 292 cm⁻¹.", "Optical vibrations at Γ, without the longitudinal shift, run from 182 to 578 cm⁻¹, and number 33. The lowest one's kinetic energy is 65% Ni, 13% O and 11% Mn, and the highest one's 100% O. With the field that a long polar wave brings, the highest frequency in any direction is 622 cm⁻¹, and that vibration's kinetic energy is 53% O and 34% Li."], "on_the_method": {"caveats": ["In PBEsol, whose gaps are usually too narrow, the least direct gap is only 0.81 eV, so the index and the figures that follow from it may be too large."]}}, "run_times": {"this_calculation": ["Our DFT code, PBEsol DFPT Γ-point phonons, permittivity and Born charges with their ground state (24 atoms, 120 k-points, 144-point k-mesh for the field's response in a reduced basis, spin-polarised): 84 min on 16 vCPUs (Intel Xeon)."]}}